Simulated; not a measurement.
{"series": "A surface atom hands back one end group and leaves with two (the surface: Si(111), with one H on each top Si atom; the site: 1; the atom's bonds to the solid: 1; the added atom: Ge; the group that moves: H)", "what_changes": "the atom's end groups", "about": "These values are gathered from the members' own records, and the series may have further members that aren't given here. A pair of members is compared in the methods that have both. The methods disagree on it if two put it in opposite orders, each by more than any stated margin, and it's otherwise too close to tell if one is within that margin. Signs are counted likewise. A percentage is null where the mean size is within the margin. Agreement between methods doesn't show that they're right.", "quantities": [{"quantity": "the barrier from the lowest earlier minimum on the surface to the saddle, in eV", "methods_and_checks": ["Plane-wave PAW DFT on slabs in VASP 6.6.1, with no zero-point terms. A learned potential proposed the structures, r²SCAN+rVV10 converged them, and any other method is a single point on those. Against seven measured activation energies of eliminations from silanes, halodisilanes and germanes in the gas, r²SCAN+rVV10 with zero-point terms was off by 0.18 eV on average (8%), and missed our mark on the changes between like reactions (0.28 eV off, or about 100% of their mean size). On those molecules ωB97M-V (7%) and CCSD(T) (5%) met our marks. Taking SiF₂, SiCl₂, GeCl₂ or GeBr₂ out of a whole dimer on a perfect (100) terrace needed about twice the energy that their measured desorption temperatures imply (2.1 eV or 93% more, for an assumed prefactor of 10¹⁴ per second), which missed our mark, so a real face probably loses them by another route. These checks, and any counts of repeated searches, are from calculations in our DFT code, another code. The quickest 26 of 28 steps that were searched afresh in both codes had the same sort of outcome, though in one a search found only a part of the path. Their r²SCAN+rVV10 barriers and other energies differed by a mean 0.018 eV (under 2%), and by at most 0.05 eV but for two reaction energies (0.13 and 0.28 eV), whose searches probably found different products. The other 2 weren't compared. RPBE has no dispersion term, so can put a state that dispersion binds, as it does a large adsorbed molecule, far too high. The methods' agreement is therefore also counted without it. A value “on a cluster” is a hybrid's on the slab, corrected to the named method on a cluster that is cut from it, and so isn't independent of that hybrid's."], "members": [{"member": "HCl₂", "r²SCAN+rVV10": 1.59, "CCSD(T) on a cluster": 1.73, "HSE06-D3(BJ)": 1.68, "rev-vdW-DF2": 1.44, "RPBE": 1.44, "ωB97M-V on a cluster": 1.71}, {"member": "H₂(OH)", "r²SCAN+rVV10": 1.47, "CCSD(T) on a cluster": 1.63, "HSE06-D3(BJ)": 1.56, "rev-vdW-DF2": 1.35, "RPBE": 1.39, "ωB97M-V on a cluster": 1.62}, {"member": "H₂Cl", "note": "Only a part of the step has a saddle."}], "agreement": {"margin": 0.03, "all methods but CCSD(T) on a cluster and RPBE and ωB97M-V on a cluster": {"on_each_member's_sign": {"agree": 2, "disagree": 0}, "on_each_pair's_order": {"agree": 1, "disagree": 0}}, "all methods": {"on_each_member's_sign": {"agree": 2, "disagree": 0}, "on_each_pair's_order": {"agree": 1, "disagree": 0}}, "HSE06-D3(BJ) against r²SCAN+rVV10": {"on_each_member's_sign": {"agree": 2, "disagree": 0}, "on_each_pair's_order": {"agree": 1, "disagree": 0}, "mean_difference": 0.09, "mean_absolute_difference_as_percent_of_the_mean_size": 5.9, "mean_absolute_difference_in_changes_between_members_as_percent_of_their_mean_size": 0.0}, "rev-vdW-DF2 against r²SCAN+rVV10": {"on_each_member's_sign": {"agree": 2, "disagree": 0}, "on_each_pair's_order": {"agree": 1, "disagree": 0}, "mean_difference": -0.135, "mean_absolute_difference_as_percent_of_the_mean_size": 8.8, "mean_absolute_difference_in_changes_between_members_as_percent_of_their_mean_size": 25.0}, "CCSD(T) on a cluster against r²SCAN+rVV10": {"on_each_member's_sign": {"agree": 2, "disagree": 0}, "on_each_pair's_order": {"agree": 1, "disagree": 0}, "mean_difference": 0.15, "mean_absolute_difference_as_percent_of_the_mean_size": 9.8, "mean_absolute_difference_in_changes_between_members_as_percent_of_their_mean_size": 16.7}, "RPBE against r²SCAN+rVV10": {"on_each_member's_sign": {"agree": 2, "disagree": 0}, "on_each_pair's_order": {"agree": 1, "disagree": 0}, "mean_difference": -0.115, "mean_absolute_difference_as_percent_of_the_mean_size": 7.5, "mean_absolute_difference_in_changes_between_members_as_percent_of_their_mean_size": 58.3}, "ωB97M-V on a cluster against r²SCAN+rVV10": {"on_each_member's_sign": {"agree": 2, "disagree": 0}, "on_each_pair's_order": {"agree": 1, "disagree": 0}, "mean_difference": 0.135, "mean_absolute_difference_as_percent_of_the_mean_size": 8.8, "mean_absolute_difference_in_changes_between_members_as_percent_of_their_mean_size": 25.0}}}, {"quantity": "the largest rise on the whole way from the reactants to the products, any desorption included, in eV", "methods_and_checks": ["Plane-wave PAW DFT on slabs in VASP 6.6.1, with no zero-point terms. A learned potential proposed the structures, r²SCAN+rVV10 converged them, and any other method is a single point on those. Against seven measured activation energies of eliminations from silanes, halodisilanes and germanes in the gas, r²SCAN+rVV10 with zero-point terms was off by 0.18 eV on average (8%), and missed our mark on the changes between like reactions (0.28 eV off, or about 100% of their mean size). On those molecules ωB97M-V (7%) and CCSD(T) (5%) met our marks. Taking SiF₂, SiCl₂, GeCl₂ or GeBr₂ out of a whole dimer on a perfect (100) terrace needed about twice the energy that their measured desorption temperatures imply (2.1 eV or 93% more, for an assumed prefactor of 10¹⁴ per second), which missed our mark, so a real face probably loses them by another route. These checks, and any counts of repeated searches, are from calculations in our DFT code, another code. The quickest 26 of 28 steps that were searched afresh in both codes had the same sort of outcome, though in one a search found only a part of the path. Their r²SCAN+rVV10 barriers and other energies differed by a mean 0.018 eV (under 2%), and by at most 0.05 eV but for two reaction energies (0.13 and 0.28 eV), whose searches probably found different products. The other 2 weren't compared. RPBE has no dispersion term, so can put a state that dispersion binds, as it does a large adsorbed molecule, far too high. The methods' agreement is therefore also counted without it. A value “on a cluster” is a hybrid's on the slab, corrected to the named method on a cluster that is cut from it, and so isn't independent of that hybrid's."], "members": [{"member": "HCl₂", "r²SCAN+rVV10": 1.59, "CCSD(T) on a cluster": 1.73, "HSE06-D3(BJ)": 1.68, "rev-vdW-DF2": 1.44, "RPBE": 1.44, "ωB97M-V on a cluster": 1.71}, {"member": "H₂(OH)", "r²SCAN+rVV10": 1.49, "CCSD(T) on a cluster": 1.63, "HSE06-D3(BJ)": 1.6, "rev-vdW-DF2": 1.35, "RPBE": 1.39, "ωB97M-V on a cluster": 1.62}, {"member": "H₂Cl", "note": "Its own record lists a doubt.", "r²SCAN+rVV10": 1.68, "CCSD(T) on a cluster": 1.67, "HSE06-D3(BJ)": 1.82, "rev-vdW-DF2": 1.44, "RPBE": 1.38, "ωB97M-V on a cluster": 1.59}], "agreement": {"margin": 0.03, "all methods but CCSD(T) on a cluster and RPBE and ωB97M-V on a cluster": {"on_each_member's_sign": {"agree": 3, "disagree": 0}, "on_each_pair's_order": {"agree": 2, "disagree": 0, "too_close_to_tell": 1}}, "all methods": {"on_each_member's_sign": {"agree": 3, "disagree": 0}, "on_each_pair's_order": {"agree": 1, "disagree": 1, "too_close_to_tell": 1}}, "HSE06-D3(BJ) against r²SCAN+rVV10": {"on_each_member's_sign": {"agree": 3, "disagree": 0}, "on_each_pair's_order": {"agree": 3, "disagree": 0}, "mean_difference": 0.113, "mean_absolute_difference_as_percent_of_the_mean_size": 7.1, "mean_absolute_difference_in_changes_between_members_as_percent_of_their_mean_size": 26.3}, "rev-vdW-DF2 against r²SCAN+rVV10": {"on_each_member's_sign": {"agree": 3, "disagree": 0}, "on_each_pair's_order": {"agree": 2, "disagree": 0, "too_close_to_tell": 1}, "mean_difference": -0.177, "mean_absolute_difference_as_percent_of_the_mean_size": 11.1, "mean_absolute_difference_in_changes_between_members_as_percent_of_their_mean_size": 52.6}, "CCSD(T) on a cluster against r²SCAN+rVV10": {"on_each_member's_sign": {"agree": 3, "disagree": 0}, "on_each_pair's_order": {"agree": 2, "disagree": 1}, "mean_difference": 0.09, "mean_absolute_difference_as_percent_of_the_mean_size": 6.1, "mean_absolute_difference_in_changes_between_members_as_percent_of_their_mean_size": 78.9}, "RPBE against r²SCAN+rVV10": {"on_each_member's_sign": {"agree": 3, "disagree": 0}, "on_each_pair's_order": {"agree": 1, "disagree": 1, "too_close_to_tell": 1}, "mean_difference": -0.183, "mean_absolute_difference_as_percent_of_the_mean_size": 11.6, "mean_absolute_difference_in_changes_between_members_as_percent_of_their_mean_size": 105.3}, "ωB97M-V on a cluster against r²SCAN+rVV10": {"on_each_member's_sign": {"agree": 3, "disagree": 0}, "on_each_pair's_order": {"agree": 1, "disagree": 1, "too_close_to_tell": 1}, "mean_difference": 0.0533, "mean_absolute_difference_as_percent_of_the_mean_size": 7.1, "mean_absolute_difference_in_changes_between_members_as_percent_of_their_mean_size": 115.8}}}, {"quantity": "the reaction energy, in eV", "methods_and_checks": ["Plane-wave PAW DFT on slabs in VASP 6.6.1, with no zero-point terms. A learned potential proposed the structures, r²SCAN+rVV10 converged them, and any other method is a single point on those. Against seven measured activation energies of eliminations from silanes, halodisilanes and germanes in the gas, r²SCAN+rVV10 with zero-point terms was off by 0.18 eV on average (8%), and missed our mark on the changes between like reactions (0.28 eV off, or about 100% of their mean size). On those molecules ωB97M-V (7%) and CCSD(T) (5%) met our marks. Taking SiF₂, SiCl₂, GeCl₂ or GeBr₂ out of a whole dimer on a perfect (100) terrace needed about twice the energy that their measured desorption temperatures imply (2.1 eV or 93% more, for an assumed prefactor of 10¹⁴ per second), which missed our mark, so a real face probably loses them by another route. These checks, and any counts of repeated searches, are from calculations in our DFT code, another code. The quickest 26 of 28 steps that were searched afresh in both codes had the same sort of outcome, though in one a search found only a part of the path. Their r²SCAN+rVV10 barriers and other energies differed by a mean 0.018 eV (under 2%), and by at most 0.05 eV but for two reaction energies (0.13 and 0.28 eV), whose searches probably found different products. The other 2 weren't compared. RPBE has no dispersion term, so can put a state that dispersion binds, as it does a large adsorbed molecule, far too high. The methods' agreement is therefore also counted without it. A value “on a cluster” is a hybrid's on the slab, corrected to the named method on a cluster that is cut from it, and so isn't independent of that hybrid's."], "members": [{"member": "HCl₂", "r²SCAN+rVV10": 0.97, "CCSD(T) on a cluster": 1.04, "HSE06-D3(BJ)": 1.17, "rev-vdW-DF2": 0.74, "RPBE": 0.06, "ωB97M-V on a cluster": 0.94}, {"member": "H₂(OH)", "r²SCAN+rVV10": 1.49, "CCSD(T) on a cluster": 1.44, "HSE06-D3(BJ)": 1.6, "rev-vdW-DF2": 1.24, "RPBE": 0.78, "ωB97M-V on a cluster": 1.35}, {"member": "H₂Cl", "note": "Its own record lists a doubt.", "r²SCAN+rVV10": 1.68, "CCSD(T) on a cluster": 1.67, "HSE06-D3(BJ)": 1.82, "rev-vdW-DF2": 1.44, "RPBE": 0.9, "ωB97M-V on a cluster": 1.57}], "agreement": {"margin": 0.03, "all methods but CCSD(T) on a cluster and RPBE and ωB97M-V on a cluster": {"on_each_member's_sign": {"agree": 3, "disagree": 0}, "on_each_pair's_order": {"agree": 3, "disagree": 0}}, "all methods": {"on_each_member's_sign": {"agree": 3, "disagree": 0}, "on_each_pair's_order": {"agree": 3, "disagree": 0}}, "HSE06-D3(BJ) against r²SCAN+rVV10": {"on_each_member's_sign": {"agree": 3, "disagree": 0}, "on_each_pair's_order": {"agree": 3, "disagree": 0}, "mean_difference": 0.15, "mean_absolute_difference_as_percent_of_the_mean_size": 10.9, "mean_absolute_difference_in_changes_between_members_as_percent_of_their_mean_size": 12.7}, "rev-vdW-DF2 against r²SCAN+rVV10": {"on_each_member's_sign": {"agree": 3, "disagree": 0}, "on_each_pair's_order": {"agree": 3, "disagree": 0}, "mean_difference": -0.24, "mean_absolute_difference_as_percent_of_the_mean_size": 17.4, "mean_absolute_difference_in_changes_between_members_as_percent_of_their_mean_size": 2.8}, "CCSD(T) on a cluster against r²SCAN+rVV10": {"on_each_member's_sign": {"agree": 3, "disagree": 0}, "on_each_pair's_order": {"agree": 3, "disagree": 0}, "mean_difference": 0.00333, "mean_absolute_difference_as_percent_of_the_mean_size": 3.1, "mean_absolute_difference_in_changes_between_members_as_percent_of_their_mean_size": 16.9}, "RPBE against r²SCAN+rVV10": {"on_each_member's_sign": {"agree": 3, "disagree": 0}, "on_each_pair's_order": {"agree": 3, "disagree": 0}, "mean_difference": -0.8, "mean_absolute_difference_as_percent_of_the_mean_size": 58.0, "mean_absolute_difference_in_changes_between_members_as_percent_of_their_mean_size": 28.2}, "ωB97M-V on a cluster against r²SCAN+rVV10": {"on_each_member's_sign": {"agree": 3, "disagree": 0}, "on_each_pair's_order": {"agree": 3, "disagree": 0}, "mean_difference": -0.0933, "mean_absolute_difference_as_percent_of_the_mean_size": 6.8, "mean_absolute_difference_in_changes_between_members_as_percent_of_their_mean_size": 15.5}}}]}